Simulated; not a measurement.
{"step": "Ru(CH3)Cl(CO)3* → RuCl(CO)3* + CH3*", "face": "RuAl(100)", "about": "Part of a network of reactions for the thermal atomic layer deposition of RuAl on itself. The slab was cut from the crystal at rev-vdW-DF2's lattice (a = 2.993 Å), and is 8.8 Å thick, with its lowest 57% of atoms held and Al outermost. In rev-vdW-DF2 it had the lowest surface energy of 8 endings of 5 low-index faces that aren't polar, each in its smallest cell, at chemical potentials midway between those of the film's equilibria with its two neighbouring solids. In rev-vdW-DF2's tests of this slab with Cl, CO and an adatom, a finer k-mesh than the energies' moved an energy of adsorption by up to 0.02 eV (0.9%), a wider cell (where the site was the same) by 0.02 eV (0.9%), and more held layers by 0.02 eV (1.2%), where the percentages are of those energies' mean size.", "method": "Plane-wave PAW DFT in our DFT code. rev-vdW-DF2 made the structures and vibrations, from starts that learned potentials proposed, and r²SCAN+rVV10, optB88-vdW and RPBE are single points on those structures. optB88-vdW is close kin to rev-vdW-DF2, so their agreement shows little, and RPBE has no dispersion, so it binds large fragments too weakly. A star marks what is adsorbed. Each fragment is alone in its cell on a clean face, where a film that grows is crowded and rough. Energies are electronic, with no zero-point energy unless they say so. The slab is Al48Ru36, with its lowest 48 atoms held, in a cell of 1.07 nm² by 27.5 Å, with a dipole correction. Its k-mesh is 2×2 shifted for structures and 3×3 for energies, which are extrapolated from a Gaussian smearing of 0.2 eV. Each energy had a search for lower electronic states. rev-vdW-DF2's also tested for a magnet, and the other methods have spin only where it found one. Wavenumbers are with the slab held still, so by the reduced mass the stretch of a bond to one of its atoms is too low, by up to about half where that atom is much the lighter. Reactants and products are each at their lowest found, and apart, from runs that aren't among those timed here. Atoms count as bonded within 1.22 times the sum of their covalent radii plus 0.1 Å, and hollows of different stacking aren't told apart.", "search": "The learned potential PET-MAD began 18 scans and 40 guesses with the bonds half made, and refined the lowest, which it also tried at 24 other places. Another learned potential climbed from 32 copies of the lowest tops. DFT tried 4 of the lowest paths, and a lower one may exist. Moves between sites and conformers are taken to be faster than the step. One calculator jumped between all these structures, which is the likely cause of any warning on its trajectory's energy.", "known_errors": ["Against 15 barriers of small molecules on Ru, Rh, Ir and NiAl, derived from measurements (three are those of functionals that match molecular beams, one of them RPBE), the mean absolute error was 0.41 eV (46% of the mean size) in rev-vdW-DF2, 0.50 (55%) in r²SCAN+rVV10, 0.35 (39%) in optB88-vdW and 0.16 (18%) in RPBE. On average rev-vdW-DF2 put the 7 from the gas 0.56 eV (77%) too low, the 5 splittings on the surface 0.29 eV (31%) too low and the 3 recombinations 0.28 eV (22%) too high. In rev-vdW-DF2, 29 differences between them of over 0.2 eV (0.87 on average) were 58% off, and 86% had the right sign. So rev-vdW-DF2 missed our pass mark (0.2 eV and 25%, with differences under 50% off and 85% right in sign). RPBE met it. Trends between faces are barely tested. No measured case had a halogen, a precursor or a large ligand, or was on Mo or a silicide.", "In all 26 whole reactions that were checked against tabulated enthalpies (of metal halides, carbonyls and RuO₄), all four methods put the way from the gaseous precursor to the film too far uphill, by a mean 1.6 to 1.9 eV a molecule (47% to 57% of the mean size). Their spread doesn't show this error, and how it's shared among the steps is unknown.", "A random 162 steps were searched again on PET-MAD alone, about three times as hard and from another seed. In rev-vdW-DF2 its top was over 0.1 eV lower (about 14% of a typical barrier) in 24, and that much higher in 11. Only 10 of the lower ones were converged saddles that lead to the products, and those were at most 0.5 eV lower.", "As a test of the program alone, VASP made r²SCAN+rVV10 single points on the same structures for 1099 steps of smaller fragments without spin. Its barriers differed from our DFT code's by a mean 0.004 eV (0.6% of their mean size), and by at most 0.03."], "outcome": "On the lowest proposed path DFT found no saddle, and its start relaxed straight to the products. The top is no stationary point: DFT relaxed it with its reacting coordinates held where PET-MAD's path was highest, and with springs on any other bond within the adsorbate that was about to part.", "top_above_the_reactants_eV": {"rev-vdW-DF2": 0.28, "r²SCAN+rVV10": 0.33, "optB88-vdW": 0.29, "RPBE": 0.29, "range": "0.05 eV, 17% of their mean size (0.05 eV without RPBE)"}, "reaction_energy_eV": {"rev-vdW-DF2": -0.93, "r²SCAN+rVV10": -0.87, "optB88-vdW": -0.85, "RPBE": -0.8, "range": "0.13 eV, 15% of their mean size (0.08 eV without RPBE)", "signs": "agree"}, "rates": {"about": "By transition-state theory, at kT/h over the highest in free energy of the top and the two sides, with no tunnelling, diffusion or count of equivalent paths. Where two fragments meet, a constant is per site, and is to be multiplied by both coverages. The adsorbate's atoms vibrate harmonically on a rigid slab, with imaginary modes and those under 50 cm⁻¹ raised to that, which understates the entropy of what is loosely bound.", "°C": [200, 300, 400], "forward": {"rev-vdW-DF2_zero_point_change_to_the_top_eV": -0.03, "rev-vdW-DF2_prefactor_over_the_top_at_300_°C_per_s": "7.3e+12", "log10_rate_constant_per_s": {"rev-vdW-DF2": [10.2, 10.7, 11.1], "r²SCAN+rVV10": [9.7, 10.3, 10.7], "optB88-vdW": [10.0, 10.6, 11.0], "RPBE": [10.0, 10.6, 10.9], "range": [0.5, 0.4, 0.4], "range_without_RPBE": [0.5, 0.4, 0.4]}}, "backward": {"rev-vdW-DF2_zero_point_change_to_the_top_eV": 0.02, "rev-vdW-DF2_prefactor_over_the_top_at_300_°C_per_s": "4.2e+12", "log10_rate_constant_per_s": {"rev-vdW-DF2": [-0.4, 1.9, 3.5], "r²SCAN+rVV10": [-0.3, 1.9, 3.5], "optB88-vdW": [0.2, 2.4, 3.9], "RPBE": [0.8, 2.9, 4.3], "range": [1.2, 1.0, 0.8], "range_without_RPBE": [0.6, 0.5, 0.4]}}}, "in_rev-vdW-DF2": {"apart": {"Ru(CH3)Cl(CO)3*": "Ru to 1 Al; O to 1 Al (×2); Cl to 1 Al", "RuCl(CO)3*": "Ru to 3 Al and 1 Ru; C to 4 Al and 1 Ru; O to 2 Al; Cl to 1 Al", "CH3*": "C to 1 Al"}, "along_the_path": {"top": {"eV_against_the_top_on_the_structures_mesh": 0.0, "parting_Ru1–C2_Å": 2.55, "bonded": "Ru to 3 Al; C to 1 Al (×3); Cl to 1 Al"}, "after": {"eV_against_the_top_on_the_structures_mesh": -0.57, "parting_Ru1–C2_Å": 3.78, "bonded": "Ru to 2 Al; C to 1 Al (×2); O to 1 Al; Cl to 1 Al"}}, "at_the_top": {"bonds_to_the_slab_Å": {"Ru1–Al(s)": [2.79, 2.87, 3.01], "C2–Al(s)": [2.1], "C6–Al(s)": [2.05], "C8–Al(s)": [2.43], "Cl12–Al(s)": [2.27]}, "own_bonds_Å": {"Ru1–C6": 2.07, "C6–O7": 1.19, "Ru1–C8": 1.86, "C8–O9": 1.17, "Ru1–C10": 1.89, "C10–O11": 1.15, "Ru1–Cl12": 2.6}, "bader_charge_e": -2.23, "bader_charges_e": {"Ru1": 0.5, "C2": -0.68, "C6": 0.37, "O7": -1.1, "C8": 0.67, "O9": -1.12, "C10": 0.99, "O11": -1.09, "Cl12": -0.75}, "work_function_eV": {"clean": 3.36, "with_it": 4.71}, "largest_move_of_a_slab_atom_Å": 0.29, "wavenumbers_cm-1": "49i 25 49 57 70 82 93 104 130 138 152 174 197 218 244 324 371 379 395 441 459 463 500 530 548 596 633 1169 1386 1402 1720 1876 2017 2815 2967 3027", "structure_Å": "Ru1 0.00 0.00 2.21; C2 -0.21 2.54 2.34; H3 -0.23 3.58 1.94; H4 -1.15 2.46 2.90; H5 0.64 2.55 3.04; C6 0.56 -2.00 2.19; O7 0.66 -2.73 3.12; C8 -1.77 -0.51 2.47; O9 -2.79 -0.84 2.94; C10 0.06 0.10 4.09; O11 0.08 0.14 5.24; Cl12 2.54 0.48 2.41; Al(s) -1.74 -0.35 0.05; Al(s) 0.78 -2.06 0.15; Al(s) -0.08 2.14 0.29; Al(s) 2.49 0.48 0.14"}}, "notes": ["Another path has a saddle in rev-vdW-DF2, at +0.52 eV from this top."], "run_times": ["a search for a fragment's poses with the learned potential PET-MAD (96 atoms): 847 s on 16 vCPUs (AMD EPYC).", "a search for a step's saddles with the learned potential PET-MAD (96 atoms): 2,195 s on 16 vCPUs (Intel Xeon).", "rev-vdW-DF2 search for a saddle and its ends in our DFT code, with the learned potential PET-MAD choosing the steps, 2 runs (96 atoms): 1,312 to 1,888 s each on 16 vCPUs (AMD EPYC, Intel Xeon).", "rev-vdW-DF2 relaxation of a slab in our DFT code (84 atoms): 28 s on 16 vCPUs (AMD EPYC).", "rev-vdW-DF2 single point on a slab in our DFT code, with a search for lower electronic states, 3 runs (84 to 96 atoms): 16 to 318 s each on 16 vCPUs (AMD EPYC).", "r²SCAN+rVV10 single point on a slab in our DFT code, with a search for lower electronic states, 2 runs (84 to 96 atoms): 105 to 445 s each on 16 vCPUs (AMD EPYC, Intel Xeon).", "optB88-vdW single point on a slab in our DFT code, with a search for lower electronic states, 2 runs (84 to 96 atoms): 30 to 204 s each on 16 vCPUs (AMD EPYC, Intel Xeon).", "RPBE single point on a slab in our DFT code, with a search for lower electronic states, 2 runs (84 to 96 atoms): 25 to 52 s each on 16 vCPUs (AMD EPYC, Intel Xeon).", "searches for saddles and their ends with a learned potential, and not DFT (96 atoms): 41 s on one shared H100.", "rev-vdW-DF2 force constants of an adsorbate by finite differences in our DFT code, 2 runs (96 atoms): 520 to 732 s each on 16 vCPUs (AMD EPYC, Intel Xeon)."]}